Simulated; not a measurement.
{"formula": "LaGa2Sn", "space_group": "P4/mmm", "property": "Bader charges", "method": {"name": "r²SCAN, with Bader's analysis of the density", "program": "our DFT code", "known_error": "In our tests on over 100 crystals, our DFT code's and VASP's mean charges of an element differed by 0.01 e in the median, and by about 0.3 e at most, in perchlorates, where our DFT code's match a calculation with all the electrons."}, "notes": ["A Bader charge is not an oxidation state: in a salt it's usually smaller, and in an alloy it also counts how the atoms share the space.", "Our own script averages the atoms' charges, and gives any maximum of the density on a bond between two like atoms of a non-metal or metalloid to those atoms.", "Electrons between the atoms, as in an electride, count as an atom's unless the density has a maximum there.", "The values leave out spin–orbit coupling.", "The remaining notes are on the crystal's structure and ground state.", "r²SCAN puts grey tin, the reference for Sn, about 0.1 eV per atom too far below white tin, the metal (against the real difference in Mehl et al., arXiv:2010.07168). So a metal's formation energy can be about 0.1 eV too high for each Sn atom, as our fit to measured intermetallics also finds, with a wide scatter. That changes its energy above the hull only where elemental Sn is a competing phase."], "structure": {"cell": {"a": 4.636, "c": 4.439}, "sites": [["La", "1a", 0, 0, 0], ["Ga", "2e", 0, 0.5, 0.5], ["Sn", "1c", 0.5, 0.5, 0]], "relaxed_in": "r²SCAN", "starting_structure": "a calculated one from the Alexandria database"}, "values": {"mean_charges_e": {"La": 1.27, "Ga": -0.4, "Sn": -0.48}, "mean_basin_volumes_Å3": {"La": 22.2, "Ga": 22.6, "Sn": 28.0}}, "ground_state": {"method": "r²SCAN", "program": "our DFT code", "energy_above_hull_meV_per_atom": 132, "magnetic_order": "none"}, "run_times": {"this_property": ["Our DFT code, r²SCAN single point with Bader charges (4 atoms, 2,156 k-points): 18 s on 4 vCPUs (AMD EPYC)."]}}